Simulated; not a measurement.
{"formula": "Cs2Li2TeSe", "space_group": "P4mm", "property": "relaxed structure and formation energy", "method": {"name": "r²SCAN+rVV10", "program": "dft"}, "notes": ["A learned potential took the relaxation's first steps, and DFT finished it. No distortion of lower symmetry was looked for, except any that an order of spins or orbitals brings, so the crystal may be unstable against one.", "The values with spin–orbit coupling rest on a further run, with no atom moved. All the others leave it out.", "The hull is built from a list of measured and predicted phases of these elements, in the same method. Most of those were relaxed by a learned potential and then loosely by DFT, which in a few left the potential's cell as it was.", "A label such as Cs1 counts that element's sites, in the structure's order.", "The formation energy is relative to bcc Cs, bcc Li, trigonal Te and trigonal Se.", "Our list of phases has no other structure of this formula, so none was compared.", "The gap in r²SCAN+rVV10 is typically 20 to 30% too narrow, by our tests.", "With spin–orbit coupling a gap in r²SCAN+rVV10 is usually too narrow, so it needn't be nearer the real one than the gap without."], "structure": {"cell": {"a": 4.82, "c": 8.09}, "sites": [["Cs", "1a", 0, 0, 0], ["Cs", "1b", 0.5, 0.5, 0.3052], ["Li", "2c", 0.5, 0, 0.6739], ["Te", "1a", 0, 0, 0.49], ["Se", "1b", 0.5, 0.5, 0.8344]], "relaxed_in": "r²SCAN+rVV10", "before_relaxation": {"source": "a calculated one from the Open Quantum Materials Database", "space_group": "P4mm", "cell": {"a": 4.844, "c": 8.176}, "sites": [["Cs", "1a", 0, 0, 0], ["Cs", "1b", 0.5, 0.5, 0.3174], ["Li", "2c", 0.5, 0, 0.678], ["Te", "1a", 0, 0, 0.4949], ["Se", "1b", 0.5, 0.5, 0.8365]]}}, "values": {"formation_energy_eV_per_atom": -1.324, "energy_above_hull_meV_per_atom": 14, "cohesive_energy_eV_per_atom": 2.99, "band_gap_eV": 2.56, "gap_is_direct": true, "least_direct_gap_eV": 2.56, "density_g_per_cm3": 4.3, "volume_Å3_per_atom": 31.33, "magnetic_order": "none", "formation_energy_with_spin_orbit_eV_per_atom": -1.321, "band_gap_with_spin_orbit_eV": 2.34, "least_direct_gap_with_spin_orbit_eV": 2.34, "dimensions_of_bonding": 3, "is_polar": true, "nearest_neighbours_Å": {"Li–Se": 2.74, "Li–Te": 2.83, "Cs–Li": 3.57, "Cs–Te": 3.72}, "neighbours": {"Cs1": "4 Li at 3.57 Å, 4 Se at 3.66 Å, 2 Te at 3.96 and 4.13 Å and 4 Cs at 4.21 Å", "Cs2": "4 Te at 3.72 Å, 1 Se at 3.81 Å, 4 Li at 3.83 Å and 4 Cs at 4.21 Å [1 more Se at 4.28 Å]", "Li": "2 Se at 2.74 Å, 2 Te at 2.83 Å, 4 Li at 3.41 Å and 2 Cs at 3.57 Å [LiSe₂Te₂ tetrahedron, angles 104 to 123°]", "Te": "4 Li at 2.83 Å and 5 Cs (4 at 3.72 and 1 at 3.96 Å)", "Se": "4 Li at 2.74 Å and 5 Cs (4 at 3.66 and 1 at 3.81 Å)"}, "lowest_mixture_of_other_formulas": [{"formula": "CsLiSe", "space_group": "P4/nmm", "share_of_atoms": 0.5, "formation_energy_eV_per_atom": -1.406, "structure_is_by_analogy": true}, {"formula": "CsLiTe", "space_group": "P4/nmm", "share_of_atoms": 0.5, "formation_energy_eV_per_atom": -1.271, "structure_is_by_analogy": true}], "energy_above_that_mixture_meV_per_atom": 14}, "notes_on_the_results": {"notes": ["Through its 2 Te and 2 Se, Li shares edges with 4 Li, and corners with 4 Li (Li–Te/Se–Li 117 to 123°). That count leaves out Cs.", "No moments survive from a start with parallel spins.", "The band gap is direct, at Z. The conduction bands are as low at Γ, to within 0.01 eV."], "on_the_method": {"known_error": "On compounds with a large volume per atom in our tests, it missed measured formation enthalpies by 0.06 eV per atom and volumes by 1.7% on average. Its competing phases and elements may have used any of our builds. Put on one zero, their energies agreed within 0.13 meV per atom in nine of ten, but about one magnetic run in fifty ended in another state."}}, "run_times": {"relaxation_and_ground_state": ["The learned potential PET-MAD, first guess at the structure, which DFT may not use (6 atoms): 8 s on 4 vCPUs (AMD EPYC).", "r²SCAN+rVV10 single point, 3 runs (6 atoms): from 7 s (36 k-points) to 14 s (192 k-points) on 4 vCPUs (Intel Xeon), summing to 32 s.", "r²SCAN+rVV10 relaxation (6 atoms, 75 k-points, 6 steps): 14 s on 4 vCPUs (Intel Xeon).", "r²SCAN+rVV10 single point with band energies, 3 runs (6 atoms, 75 k-points): from 8 s (bands at 13 k-points) to 15 s (bands at 59 k-points) on 4 vCPUs (Intel Xeon), summing to 32 s.", "r²SCAN+rVV10+SOC single point with band energies (6 atoms, 36 k-points, bands at 12 k-points): 17 s on 4 vCPUs (Intel Xeon).", "r²SCAN+rVV10+SOC single point with band energies (6 atoms, 36 k-points, with a search for the band edges over many further k-points): 6 s on 16 vCPUs (Intel Xeon).", "Together these used 8.5 vCPU-minutes."]}}